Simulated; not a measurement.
{"formula": "Ti2Ni3PdAl2", "space_group": "P-4m2", "property": "relaxed structure and formation energy", "method": {"name": "r²SCAN", "program": "dft", "known_error": "On alloys and other crystals with few anions or none in our tests, it missed measured formation enthalpies by 0.05 eV per atom and volumes by 1.5% on average. Its competing phases and elements may have used any of our builds. Put on one zero, their energies agreed within 0.13 meV per atom in nine of ten, but about one magnetic run in fifty ended in another state."}, "notes": ["A learned potential took the relaxation's first steps, and DFT finished it. No distortion of lower symmetry was looked for, except any that an order of spins or orbitals brings, so the crystal may be unstable against one.", "The hull is built from a list of measured and predicted phases of these elements, in the same method. Most of those were relaxed by a learned potential and then loosely by DFT, which in a few left the potential's cell as it was.", "In our tests the cohesive energies of 22 transition metals missed by 0.4 eV per atom on average, and a compound carries its elements' errors in proportion.", "The states at the Fermi level are averaged over about 0.1 eV.", "A label such as Ni1 counts that element's sites, in the structure's order.", "Our list of phases has no other structure of this formula, so none was compared.", "This is the lowest state found from 11 collinear starts."], "structure": {"cell": {"a": 4.18, "c": 6.023}, "sites": [["Ti", "2g", 0, 0.5, 0.236], ["Ni", "1a", 0, 0, 0], ["Ni", "1b", 0.5, 0.5, 0], ["Ni", "1c", 0.5, 0.5, 0.5], ["Pd", "1d", 0, 0, 0.5], ["Al", "2g", 0, 0.5, 0.7558]], "relaxed_in": "r²SCAN", "before_relaxation": {"source": "a calculated one from the Open Quantum Materials Database", "space_group": "P-4m2", "cell": {"a": 4.214, "c": 6.024}, "sites": [["Ti", "2g", 0, 0.5, 0.2362], ["Ni", "1a", 0, 0, 0], ["Ni", "1b", 0.5, 0.5, 0], ["Ni", "1c", 0.5, 0.5, 0.5], ["Pd", "1d", 0, 0, 0.5], ["Al", "2g", 0, 0.5, 0.7562]]}}, "values": {"formation_energy_eV_per_atom": -0.648, "energy_above_hull_meV_per_atom": 22, "cohesive_energy_eV_per_atom": 4.97, "band_gap_eV": 0.0, "states_at_fermi_level_per_eV_per_atom": 0.82, "unenhanced_sommerfeld_coefficient_mJ_per_K2_per_mol_of_atoms": 1.93, "density_g_per_cm3": 6.82, "volume_Å3_per_atom": 13.15, "magnetic_order": "none", "dimensions_of_bonding": 3, "is_polar": false, "nearest_neighbours_Å": {"Ti–Ni": 2.53, "Ni–Al": 2.56, "Pd–Al": 2.6}, "neighbours": {"Ti": "6 Ni (4 at 2.53 and 2 at 2.63 Å), 2 Pd at 2.63 Å and 5 Al (1 at 2.89 and 4 at 2.96 Å)", "Ni1": "4 Ti at 2.53 Å, 4 Al at 2.56 Å, 4 Ni at 2.96 Å and 2 Pd at 3.01 Å", "Ni2": "4 Ti at 2.53 Å, 4 Al at 2.56 Å and 6 Ni (4 at 2.96 and 2 at 3.01 Å)", "Ni3": "4 Al at 2.60 Å, 4 Ti at 2.63 Å, 4 Pd at 2.96 Å and 2 Ni at 3.01 Å", "Pd": "4 Al at 2.60 Å, 4 Ti at 2.63 Å and 6 Ni (4 at 2.96 and 2 at 3.01 Å)", "Al": "6 Ni (4 at 2.56 and 2 at 2.60 Å), 2 Pd at 2.60 Å and 5 Ti (1 at 2.89 and 4 at 2.96 Å)"}, "lowest_mixture_of_other_formulas": [{"formula": "Ni2TiAl", "space_group": "Fm-3m", "share_of_atoms": 0.75, "formation_energy_eV_per_atom": -0.636, "structure_is_from": "the Materials Project"}, {"formula": "Pd2TiAl", "space_group": "Fm-3m", "share_of_atoms": 0.25, "formation_energy_eV_per_atom": -0.774, "structure_is_from": "the Materials Project"}], "energy_above_that_mixture_meV_per_atom": 22}, "notes_on_the_results": {"notes": ["The formation energy is relative to ω-Ti (lower in r²SCAN than its usual form), ferromagnetic fcc Ni, fcc Pd (ferromagnetic in r²SCAN, unlike the real metal; the moments lower that metal by about 10 meV per Pd atom) and fcc Al."]}, "run_times": {"relaxation_and_ground_state": ["The learned potential PET-OMat, first guess at the structure, which DFT may not use (8 atoms): 8 s on 4 vCPUs (AMD EPYC).", "r²SCAN single point, 24 runs: from 6 s (8 atoms, 294 k-points, light settings) to 50 s (8 atoms, 810 k-points, spin-polarised) on 4 vCPUs (AMD EPYC), summing to 7.3 min.", "r²SCAN single point, 2 runs (16 atoms, spin-polarised, light settings): 25 s (150 k-points) and 27 s (144 k-points) on 16 vCPUs.", "r²SCAN relaxation, 3 runs (8 atoms): from 14 s (810 k-points, 4 steps) to 20 s (384 k-points, spin-polarised, 5 steps) on 16 vCPUs (AMD EPYC), summing to 50 s.", "r²SCAN single point with band energies (8 atoms, 400 k-points, bands at 207 k-points): 17 s on 4 vCPUs (AMD EPYC).", "Together these used 58 vCPU-minutes."]}}